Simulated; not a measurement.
{"pair": "P–Tc", "atomic_numbers": [15, 43], "series": ["Short-range repulsion between P and another atom", "Short-range repulsion between Tc and another atom"], "about": "The energy of two neutral atoms as they're pushed together, over that of the separate atoms in the same method. It sets how an ion scatters and slows in plasma etching, sputtering and implantation. Each value is that of the lowest electronic state found with the nuclei at rest. A real collision can be too fast to stay in that state, and can eject electrons, and in a solid the neighbours change the last few eV.", "method": "All-electron calculations in PySCF, spin-unrestricted, with scalar relativity (spin-free X2C), Gaussian nuclei, density fitting and no spin–orbit coupling. The basis is Dyall's uncontracted all-electron triple-zeta one, to which we added even-tempered diffuse functions, and d and f functions in its gaps. It has no counterpoise correction. Of the functionals, r²SCAN is the main one, and only ωB97M-V has a term for dispersion.", "search": "At each distance r²SCAN searched the spins and the numbers of filled σ, π, δ and φ orbitals, in the like double-zeta basis, with real orbitals and the symmetry C2v. It moved one electron at a time, tried the neighbouring distances' configurations and orbitals, and tried opposite spins on the two atoms. The other methods ranked up to twelve of its configurations within 2 eV of its lowest, in that basis. Its own lowest few and each of theirs were then run in the triple-zeta basis, where each method gives its lowest. They all start from r²SCAN's orbitals, so they can miss a state that it puts higher or lacks, as where Hartree–Fock would part the two spins further, or slide into another of the same symmetry. No solution's stability was tested, so one may be a saddle point, and too high. For each free atom, up to eight within 2 eV were run in every method. A d-block atom was also run from every high-spin filling of its s and d orbitals, and of their hybrids. Under about 100 eV, Hartree–Fock then made a like search of its own for the pair, and gives the lower of its two results. MP2 and CCSD(T) weren't run on that search's states. Since r²SCAN doesn't keep Tc's d⁵s², every method, with MP2 and CCSD(T), was also run under about 15 eV from the free atoms' Hartree–Fock orbitals, with Tc in that state and any spins opposed, and gives its lowest result.", "correlated_methods": "CCSD(T) is unrestricted MP2 in the triple-zeta basis, plus the difference between CCSD(T) and MP2 in the double-zeta one, without its highest empty orbitals. For the pair it's the lowest over the configurations that are lowest in r²SCAN, ωB97M-V or MP2. A run with an amplitude over 0.6 has broken down, and isn't counted, for the pair or for an atom. CCSD(T) also needs the same Hartree–Fock determinant in both bases. So under 100 eV it isn't given where a jump in the difference between their MP2 correlation energies suggests otherwise, as at about 0.2% of points. MP2 and CCSD(T) correlate the outer 20 of the 58 electrons, and are given only at distances where a gap still lies between those and the rest. In MP2 tests of four heavy pairs that freeze shallow shells, that raised the repulsion by up to 4% at 20 to 110 eV, and by up to 16% at a few eV.", "formulas": "ZBL, Kr–C and Molière aren't calculations of this pair. They're the general screened Coulomb formulas that simulators of sputtering and implantation use, with the last two on Firsov's screening length, as in SDTrimSP's manual (Mutzke et al., report IPP 2019-02).", "numerical_checks": "A sample of 89 pairs was searched again, about twice as widely. Atoms with open d shells are the hardest to search, and there is one such atom in 39 of those pairs, and two in 14. Of the sample's 1845 distances, the second search was over 0.05 eV lower at 5 (at worst by 0.08 eV, for Mg–La at 2.2 Å, or 4% of its energy of 2.11 eV), and the first at 4 (at worst by 0.12 eV, for Br–Zr at 2 Å, or 7.1% of its energy of -1.67 eV). At 24 test geometries of 12 pairs, a much finer grid, exact integrals on the same density, and dropping fewer nearly dependent functions each moved r²SCAN's repulsion by at most 0.004 eV, and at most 0.7%.", "lab_check": "This sort of pair hasn't been checked against measurements, which we have only for pairs of noble gases. Pairs of noble gases missed our check against 26 curves of 14 pairs, which were fitted to the scattering of fast beams between 1954 and 1974, and mostly come from one review (Leonas, Sov. Phys. Usp. 15, 266 (1973)). At the middles of those curves, from 0.4 to 78 eV, r²SCAN's closest approach is off by a mean 5.4% (the mark was 5%, the signed mean is +3.7% and the worst 13%), CCSD(T)'s by 5.4% and the ZBL formula's by 9.7%. In its changes between pairs, of a mean 0.61 Å, r²SCAN is off by 21% (the mark was a third), with the right sign in 219 of the 222 over 0.1 Å.", "doubts": ["Some of these results are doubtful; see the notes after them."], "free_atoms_in_r²SCAN": {"P": {"spin": 3, "highest_filled_level_eV": -6.68}, "Tc": {"spin": 5, "highest_filled_level_eV": -3.62}}, "energies_eV": [{"distance_Å": 0.2, "r²SCAN": 11592.2, "LDA": 11571.9, "PBE0": 11588.1, "ωB97M-V": 11592.8, "Hartree–Fock": 11604.7, "MP2": 11601.2, "CCSD(T)": 11601.9, "ZBL": 11512.9, "Kr–C": 11355.1, "Molière": 11033.3}, {"distance_Å": 0.25, "r²SCAN": 7097.2, "LDA": 7080.7, "PBE0": 7093.9, "ωB97M-V": 7097.6, "Hartree–Fock": 7106.5, "MP2": 7103.1, "CCSD(T)": 7103.7, "ZBL": 7099.7, "Kr–C": 7064.3, "Molière": 7016.5}, {"distance_Å": 0.3, "r²SCAN": 4656.3, "LDA": 4641.8, "PBE0": 4653.7, "ωB97M-V": 4656.7, "Hartree–Fock": 4665.2, "MP2": 4661.5, "CCSD(T)": 4662.1, "ZBL": 4634.1, "Kr–C": 4650.9, "Molière": 4765.5}, {"distance_Å": 0.35, "r²SCAN": 3239.9, "LDA": 3226.8, "PBE0": 3238.0, "ωB97M-V": 3240.6, "Hartree–Fock": 3250.2, "MP2": 3245.9, "CCSD(T)": 3246.6, "ZBL": 3154.9, "Kr–C": 3187.3, "Molière": 3388.2}, {"distance_Å": 0.4, "r²SCAN": 2313.4, "LDA": 2301.8, "PBE0": 2311.6, "ωB97M-V": 2313.5, "Hartree–Fock": 2323.1, "MP2": 2318.3, "CCSD(T)": 2319.1, "ZBL": 2219.8, "Kr–C": 2251.8, "Molière": 2488.6}, {"distance_Å": 0.45, "r²SCAN": 1651.1, "LDA": 1642.0, "PBE0": 1649.6, "ωB97M-V": 1651.0, "Hartree–Fock": 1657.9, "MP2": 1653.7, "CCSD(T)": 1654.3, "ZBL": 1603.9, "Kr–C": 1630.1, "Molière": 1871.7}, {"distance_Å": 0.5, "r²SCAN": 1203.5, "LDA": 1195.8, "PBE0": 1202.4, "ωB97M-V": 1203.4, "Hartree–Fock": 1209.3, "MP2": 1205.1, "CCSD(T)": 1205.7, "ZBL": 1184.4, "Kr–C": 1204.1, "Molière": 1432.6}, {"distance_Å": 0.6, "r²SCAN": 689.0, "LDA": 683.1, "PBE0": 688.5, "ωB97M-V": 689.3, "Hartree–Fock": 695.0, "MP2": 690.7, "CCSD(T)": 691.5, "ZBL": 680.0, "Kr–C": 689.7, "Molière": 871.1}, {"distance_Å": 0.7, "r²SCAN": 421.4, "LDA": 416.4, "PBE0": 420.9, "ωB97M-V": 421.5, "Hartree–Fock": 427.3, "MP2": 423.1, "CCSD(T)": 423.9, "ZBL": 411.2, "Kr–C": 415.8, "Molière": 547.9}, {"distance_Å": 0.8, "r²SCAN": 265.5, "LDA": 261.1, "PBE0": 265.0, "ωB97M-V": 265.4, "Hartree–Fock": 271.1, "MP2": 267.1, "CCSD(T)": 267.8, "ZBL": 258.5, "Kr–C": 260.6, "Molière": 352.6}, {"distance_Å": 0.9, "r²SCAN": 166.9, "LDA": 162.8, "PBE0": 166.5, "ωB97M-V": 166.8, "Hartree–Fock": 172.6, "MP2": 168.0, "CCSD(T)": 168.9, "ZBL": 167.4, "Kr–C": 168.2, "Molière": 230.7}, {"distance_Å": 1.0, "r²SCAN": 103.1, "LDA": 99.08, "PBE0": 102.8, "ωB97M-V": 103.0, "Hartree–Fock": 109.6, "MP2": 103.2, "CCSD(T)": 104.5, "ZBL": 111.1, "Kr–C": 111.1, "Molière": 152.9}, {"distance_Å": 1.1, "r²SCAN": 63.26, "LDA": 59.74, "PBE0": 63.1, "ωB97M-V": 63.12, "Hartree–Fock": 70.18, "MP2": 62.61, "CCSD(T)": 64.35, "ZBL": 75.22, "Kr–C": 74.67, "Molière": 102.4}, {"distance_Å": 1.2, "r²SCAN": 39.0, "LDA": 35.81, "PBE0": 38.85, "ωB97M-V": 38.66, "Hartree–Fock": 45.31, "MP2": 38.13, "CCSD(T)": 39.78, "ZBL": 51.86, "Kr–C": 50.89, "Molière": 69.14}, {"distance_Å": 1.3, "r²SCAN": 23.5, "LDA": 20.94, "PBE0": 23.42, "ωB97M-V": 23.41, "Hartree–Fock": 28.98, "MP2": 23.08, "CCSD(T)": 24.47, "ZBL": 36.34, "Kr–C": 35.07, "Molière": 47.01}, {"distance_Å": 1.4, "r²SCAN": 13.22, "LDA": 10.84, "PBE0": 13.14, "ωB97M-V": 13.13, "Hartree–Fock": 18.5, "MP2": 13.01, "CCSD(T)": 14.05, "ZBL": 25.84, "Kr–C": 24.37, "Molière": 32.15}, {"distance_Å": 1.5, "r²SCAN": 6.549, "LDA": 4.299, "PBE0": 6.514, "ωB97M-V": 6.515, "Hartree–Fock": 11.67, "MP2": 6.282, "CCSD(T)": 7.295, "ZBL": 18.63, "Kr–C": 17.06, "Molière": 22.11}, {"distance_Å": 1.6, "r²SCAN": 2.26, "LDA": 0.111, "PBE0": 2.281, "ωB97M-V": 2.311, "Hartree–Fock": 7.286, "MP2": 2.008, "CCSD(T)": 2.937, "ZBL": 13.59, "Kr–C": 12.01, "Molière": 15.27}, {"distance_Å": 1.8, "r²SCAN": -1.991, "LDA": -3.977, "PBE0": -1.85, "ωB97M-V": -1.818, "Hartree–Fock": 2.646, "MP2": -2.006, "CCSD(T)": -1.426, "ZBL": 7.49, "Kr–C": 6.036, "Molière": 7.363}, {"distance_Å": 2.0, "r²SCAN": -3.292, "LDA": -4.956, "PBE0": -3.07, "ωB97M-V": -2.843, "Hartree–Fock": 0.614, "MP2": -3.568, "CCSD(T)": -2.575, "ZBL": 4.291, "Kr–C": 3.077, "Molière": 3.596}], "closest_approach": {"about": "The turning point of a head-on collision with that energy in the centre-of-mass frame, by interpolating each method's energies.", "values": [{"energy_eV": 1, "distance_Å": {"r²SCAN": 1.641, "LDA": 1.574, "PBE0": 1.643, "ωB97M-V": 1.643, "Hartree–Fock": 1.94, "MP2": 1.635, "CCSD(T)": 1.663, "ZBL": 2.579, "Kr–C": 2.341, "Molière": 2.364}, "formulas'_errors_in_%_of_r²SCAN's_distance": {"ZBL": 57.1, "Kr–C": 42.6, "Molière": 44.0}, "of_the_methods_but_Hartree–Fock": {"spread_in_%_of_r²SCAN's_distance": 5.5, "against_ZBL": "all stop the atoms closer together"}}, {"energy_eV": 3, "distance_Å": {"r²SCAN": 1.579, "LDA": 1.526, "PBE0": 1.579, "ωB97M-V": 1.58, "Hartree–Fock": 1.778, "MP2": 1.571, "CCSD(T)": 1.598, "ZBL": 2.135, "Kr–C": 2.008, "Molière": 2.051}, "formulas'_errors_in_%_of_r²SCAN's_distance": {"ZBL": 35.2, "Kr–C": 27.2, "Molière": 29.9}, "of_the_methods_but_Hartree–Fock": {"spread_in_%_of_r²SCAN's_distance": 4.6, "against_ZBL": "all stop the atoms closer together"}}, {"energy_eV": 10, "distance_Å": {"r²SCAN": 1.443, "LDA": 1.411, "PBE0": 1.442, "ωB97M-V": 1.442, "Hartree–Fock": 1.533, "MP2": 1.44, "CCSD(T)": 1.455, "ZBL": 1.701, "Kr–C": 1.653, "Molière": 1.716}, "formulas'_errors_in_%_of_r²SCAN's_distance": {"ZBL": 17.9, "Kr–C": 14.5, "Molière": 18.9}, "of_the_methods_but_Hartree–Fock": {"spread_in_%_of_r²SCAN's_distance": 3.0, "against_ZBL": "all stop the atoms closer together"}}, {"energy_eV": 30, "distance_Å": {"r²SCAN": 1.253, "LDA": 1.234, "PBE0": 1.252, "ωB97M-V": 1.252, "Hartree–Fock": 1.292, "MP2": 1.249, "CCSD(T)": 1.259, "ZBL": 1.356, "Kr–C": 1.343, "Molière": 1.418}, "formulas'_errors_in_%_of_r²SCAN's_distance": {"ZBL": 8.2, "Kr–C": 7.2, "Molière": 13.2}, "of_the_methods_but_Hartree–Fock": {"spread_in_%_of_r²SCAN's_distance": 2.0, "against_ZBL": "all stop the atoms closer together"}}, {"energy_eV": 100, "distance_Å": {"r²SCAN": 1.006, "LDA": 0.998, "PBE0": 1.006, "ωB97M-V": 1.006, "Hartree–Fock": 1.02, "MP2": 1.006, "CCSD(T)": 1.009, "ZBL": 1.026, "Kr–C": 1.026, "Molière": 1.106}, "formulas'_errors_in_%_of_r²SCAN's_distance": {"ZBL": 2.0, "Kr–C": 2.0, "Molière": 9.9}, "of_the_methods_but_Hartree–Fock": {"spread_in_%_of_r²SCAN's_distance": 1.1, "against_ZBL": "all stop the atoms closer together"}}, {"energy_eV": 300, "distance_Å": {"r²SCAN": 0.773, "LDA": 0.77, "PBE0": 0.773, "ωB97M-V": 0.773, "Hartree–Fock": 0.778, "MP2": 0.775, "CCSD(T)": 0.775, "ZBL": 0.767, "Kr–C": 0.769, "Molière": 0.838}, "formulas'_errors_in_%_of_r²SCAN's_distance": {"ZBL": -0.8, "Kr–C": -0.6, "Molière": 8.3}, "of_the_methods_but_Hartree–Fock": {"spread_in_%_of_r²SCAN's_distance": 0.6, "against_ZBL": "all stop the atoms farther apart"}}, {"energy_eV": 1000, "distance_Å": {"r²SCAN": 0.532, "LDA": 0.53, "PBE0": 0.531, "ωB97M-V": 0.532, "Hartree–Fock": 0.533, "MP2": 0.532, "CCSD(T)": 0.532, "ZBL": 0.529, "Kr–C": 0.532, "Molière": 0.571}, "formulas'_errors_in_%_of_r²SCAN's_distance": {"ZBL": -0.4, "Kr–C": 0.1, "Molière": 7.5}, "of_the_methods_but_Hartree–Fock": {"spread_in_%_of_r²SCAN's_distance": 0.3, "against_ZBL": "all stop the atoms farther apart"}}, {"energy_eV": 3000, "distance_Å": {"r²SCAN": 0.3612, "LDA": 0.3606, "PBE0": 0.3611, "ωB97M-V": 0.3612, "Hartree–Fock": 0.3617, "MP2": 0.3615, "CCSD(T)": 0.3615, "ZBL": 0.3569, "Kr–C": 0.3584, "Molière": 0.3692}, "formulas'_errors_in_%_of_r²SCAN's_distance": {"ZBL": -1.2, "Kr–C": -0.8, "Molière": 2.2}, "of_the_methods_but_Hartree–Fock": {"spread_in_%_of_r²SCAN's_distance": 0.3, "against_ZBL": "all stop the atoms farther apart"}}]}, "momentum_transfer_cross_section": {"about": "The classical scattering integral of 1 − cos θ over the impact area, at that energy in the centre-of-mass frame, by our own quadrature. A calculated curve counts only where it's positive, so the pair's attraction is left out. The nuclear stopping is the energy that the moving atom loses to one at rest, integrated over the impact area, and so is that area times half its loss in a head-on collision. It's for the elements' mean masses, and leaves out electronic stopping.", "values": [{"energy_eV": 100, "area_Å²": {"r²SCAN": 3.69, "LDA": 3.63, "PBE0": 3.69, "ωB97M-V": 3.69, "MP2": 3.68, "CCSD(T)": 3.72, "ZBL": 3.93, "Kr–C": 3.92, "Molière": 4.49}, "formulas'_errors_in_%_of_r²SCAN's_area": {"ZBL": 6.4, "Kr–C": 6.1, "Molière": 21.6}, "nuclear_stopping": {"P on Tc": {"energy_in_the_laboratory_eV": 132, "eV_Å²": {"r²SCAN": 178.0, "ZBL": 189.0}}, "Tc on P": {"energy_in_the_laboratory_eV": 416, "eV_Å²": {"r²SCAN": 561.0, "ZBL": 597.0}}}}, {"energy_eV": 300, "area_Å²": {"r²SCAN": 2.3, "LDA": 2.27, "PBE0": 2.29, "ωB97M-V": 2.3, "MP2": 2.3, "CCSD(T)": 2.31, "ZBL": 2.27, "Kr–C": 2.28, "Molière": 2.69}, "formulas'_errors_in_%_of_r²SCAN's_area": {"ZBL": -1.2, "Kr–C": -0.7, "Molière": 17.2}, "nuclear_stopping": {"P on Tc": {"energy_in_the_laboratory_eV": 395, "eV_Å²": {"r²SCAN": 331.0, "ZBL": 327.0}}, "Tc on P": {"energy_in_the_laboratory_eV": 1248, "eV_Å²": {"r²SCAN": 1050.0, "ZBL": 1030.0}}}}, {"energy_eV": 1000, "area_Å²": {"r²SCAN": 1.15, "LDA": 1.15, "PBE0": 1.15, "ωB97M-V": 1.15, "MP2": 1.15, "CCSD(T)": 1.15, "ZBL": 1.13, "Kr–C": 1.14, "Molière": 1.34}, "formulas'_errors_in_%_of_r²SCAN's_area": {"ZBL": -1.9, "Kr–C": -0.9, "Molière": 16.6}, "nuclear_stopping": {"P on Tc": {"energy_in_the_laboratory_eV": 1316, "eV_Å²": {"r²SCAN": 553.0, "ZBL": 543.0}}, "Tc on P": {"energy_in_the_laboratory_eV": 4161, "eV_Å²": {"r²SCAN": 1750.0, "ZBL": 1720.0}}}}, {"energy_eV": 3000, "area_Å²": {"r²SCAN": 0.554, "LDA": 0.552, "PBE0": 0.554, "ωB97M-V": 0.554, "MP2": 0.555, "CCSD(T)": 0.555, "ZBL": 0.54, "Kr–C": 0.546, "Molière": 0.607}, "formulas'_errors_in_%_of_r²SCAN's_area": {"ZBL": -2.5, "Kr–C": -1.4, "Molière": 9.5}, "nuclear_stopping": {"P on Tc": {"energy_in_the_laboratory_eV": 3949, "eV_Å²": {"r²SCAN": 799.0, "ZBL": 779.0}}, "Tc on P": {"energy_in_the_laboratory_eV": 12483, "eV_Å²": {"r²SCAN": 2530.0, "ZBL": 2460.0}}}}]}, "electronic_states": {"about": "In r²SCAN. The screening is the energy as a share of the bare nuclei's repulsion. The spin is the excess of electrons with one spin over those with the other, or 2S. Where S² is well over S(S + 1), the determinant mixes several spin states, and its spin needn't be the true ground state's. Other methods' spins are given where their lowest configuration's differs. A dipole is positive if the second atom's end is. The next configuration's energy is over the lowest's, and is given only where one that was run lies within 1 eV. It has to differ in its numbers of σ, π, δ or φ electrons, or of doubly filled orbitals.", "values": [{"distance_Å": 0.2, "screening": 0.25, "electrons": "24 σ, 26 π, 8 δ", "spin": 2, "S²": 2.07, "highest_filled_level_eV": -5.43, "dipole_D": -0.07, "starts_tried": 10}, {"distance_Å": 0.25, "screening": 0.191, "electrons": "24 σ, 26 π, 8 δ", "spin": 2, "S²": 2.05, "highest_filled_level_eV": -5.24, "dipole_D": -1.31, "starts_tried": 11}, {"distance_Å": 0.3, "screening": 0.15, "electrons": "24 σ, 26 π, 8 δ", "spin": 2, "S²": 2.04, "highest_filled_level_eV": -5.06, "dipole_D": -2.31, "next_configuration_eV": 0.99, "starts_tried": 12}, {"distance_Å": 0.35, "screening": 0.122, "electrons": "24 σ, 26 π, 8 δ", "spin": 4, "S²": 6.0, "highest_filled_level_eV": -4.1, "dipole_D": -0.52, "spin_in_other_methods": {"LDA": 2, "ωB97M-V": 2, "CCSD(T)": 2}, "next_configuration_eV": 0.19, "starts_tried": 17}, {"distance_Å": 0.4, "screening": 0.0996, "electrons": "26 σ, 24 π, 8 δ", "spin": 0, "S²": 0.0, "highest_filled_level_eV": -4.03, "dipole_D": -2.64, "spin_in_other_methods": {"Hartree–Fock": 2}, "next_configuration_eV": 0.15, "starts_tried": 12}, {"distance_Å": 0.45, "screening": 0.08, "electrons": "26 σ, 24 π, 8 δ", "spin": 0, "S²": 0.0, "highest_filled_level_eV": -4.04, "dipole_D": -2.56, "spin_in_other_methods": {"Hartree–Fock": 2}, "next_configuration_eV": 0.28, "starts_tried": 11}, {"distance_Å": 0.5, "screening": 0.0648, "electrons": "26 σ, 24 π, 8 δ", "spin": 0, "S²": 0.0, "highest_filled_level_eV": -4.15, "dipole_D": -2.26, "spin_in_other_methods": {"Hartree–Fock": 2}, "next_configuration_eV": 0.04, "starts_tried": 12}, {"distance_Å": 0.6, "screening": 0.0445, "electrons": "24 σ, 26 π, 8 δ", "spin": 2, "S²": 2.01, "highest_filled_level_eV": -4.28, "dipole_D": 2.72, "next_configuration_eV": 0.08, "starts_tried": 11}, {"distance_Å": 0.7, "screening": 0.0318, "electrons": "24 σ, 26 π, 8 δ", "spin": 2, "S²": 2.01, "highest_filled_level_eV": -4.55, "dipole_D": 2.95, "starts_tried": 11}, {"distance_Å": 0.8, "screening": 0.0229, "electrons": "24 σ, 26 π, 8 δ", "spin": 2, "S²": 2.01, "highest_filled_level_eV": -4.34, "dipole_D": 3.03, "next_configuration_eV": 0.69, "starts_tried": 11}, {"distance_Å": 0.9, "screening": 0.0162, "electrons": "25 σ, 25 π, 8 δ", "spin": 2, "S²": 2.01, "highest_filled_level_eV": -4.03, "dipole_D": 1.68, "spin_in_other_methods": {"LDA": 0, "MP2": 0}, "next_configuration_eV": 0.44, "starts_tried": 13}, {"distance_Å": 1.0, "screening": 0.0111, "electrons": "26 σ, 24 π, 8 δ", "spin": 0, "S²": 0.0, "highest_filled_level_eV": -3.88, "dipole_D": 1.72, "spin_in_other_methods": {"Hartree–Fock": 2}, "next_configuration_eV": 0.72, "starts_tried": 17}, {"distance_Å": 1.1, "screening": 0.00749, "electrons": "26 σ, 24 π, 8 δ", "spin": 0, "S²": 0.0, "highest_filled_level_eV": -4.02, "dipole_D": 1.26, "starts_tried": 15}, {"distance_Å": 1.2, "screening": 0.00504, "electrons": "26 σ, 24 π, 8 δ", "spin": 0, "S²": 0.0, "highest_filled_level_eV": -3.2, "dipole_D": 0.4, "spin_in_other_methods": {"Hartree–Fock": 2}, "next_configuration_eV": 0.51, "starts_tried": 34}, {"distance_Å": 1.3, "screening": 0.00329, "electrons": "27 σ, 24 π, 7 δ", "spin": 2, "S²": 2.01, "highest_filled_level_eV": -3.9, "dipole_D": -0.87, "spin_in_other_methods": {"LDA": 0, "ωB97M-V": 0, "MP2": 0}, "next_configuration_eV": 0.28, "starts_tried": 33}, {"distance_Å": 1.4, "screening": 0.00199, "electrons": "27 σ, 24 π, 7 δ", "spin": 2, "S²": 2.01, "highest_filled_level_eV": -3.88, "dipole_D": -0.09, "spin_in_other_methods": {"Hartree–Fock": 4}, "next_configuration_eV": 0.4, "starts_tried": 35}, {"distance_Å": 1.5, "screening": 0.00106, "electrons": "27 σ, 24 π, 7 δ", "spin": 2, "S²": 2.01, "highest_filled_level_eV": -3.72, "dipole_D": 0.51, "spin_in_other_methods": {"Hartree–Fock": 4}, "next_configuration_eV": 0.56, "starts_tried": 38}, {"distance_Å": 1.6, "screening": 0.000389, "electrons": "27 σ, 24 π, 7 δ", "spin": 2, "S²": 2.01, "highest_filled_level_eV": -3.7, "dipole_D": 0.99, "spin_in_other_methods": {"Hartree–Fock": "4, though it failed on another state, which may be lower"}, "next_configuration_eV": 0.33, "starts_tried": 37}, {"distance_Å": 1.8, "screening": -0.000386, "electrons": "27 σ, 24 π, 7 δ", "spin": 2, "S²": 2.04, "highest_filled_level_eV": -3.87, "dipole_D": 1.62, "spin_in_other_methods": {"Hartree–Fock": 4, "MP2": 0}, "next_configuration_eV": 0.15, "starts_tried": 42}, {"distance_Å": 2.0, "screening": -0.000709, "electrons": "27 σ, 25 π, 6 δ", "spin": 4, "S²": 6.16, "highest_filled_level_eV": -4.14, "dipole_D": 2.8, "spin_in_other_methods": {"LDA": 2, "ωB97M-V": 2, "MP2": 0, "CCSD(T)": 2}, "next_configuration_eV": 0.18, "starts_tried": 33}]}, "convergence_with_the_basis": [{"distance_Å": 0.35, "r²SCAN_eV": {"double_zeta": 3265.2, "triple_zeta": 3239.9, "quadruple_zeta": 3236.9}, "triple_over_quadruple_in_%": 0.1}, {"distance_Å": 0.8, "r²SCAN_eV": {"double_zeta": 267.8, "triple_zeta": 265.5, "quadruple_zeta": 264.9}, "triple_over_quadruple_in_%": 0.2}, {"distance_Å": 1.3, "r²SCAN_eV": {"double_zeta": 24.03, "triple_zeta": 23.5, "quadruple_zeta": 23.41}, "triple_over_quadruple_in_%": 0.4}, {"distance_Å": 1.6, "r²SCAN_eV": {"double_zeta": 2.505, "triple_zeta": 2.26, "quadruple_zeta": 2.228}, "triple_over_quadruple_in_%": 1.4}], "against_VASP": {"about": "How close VASP's PAW files can come. These are other runs than those above: r²SCAN without spin and with Fermi smearing of 0.3 eV, for the pair and its atoms, so that both codes treat spin and occupations alike. The values are free energies. VASP had its PBE-made files, a cubic box of 11 Å and the stated cutoff. Its error is against PySCF with all electrons, and includes those of its frozen cores, its overlapping spheres, its cutoff and its box, and that of PySCF's basis. The box's reached 3.5% in tests with Cs, at 3 eV. VASP's error is given as a percentage only where the all-electron repulsion is over 3 eV. A null is a run that didn't converge or finish, as VASP's may not where its spheres overlap far.", "values": [{"distance_Å": 0.8, "all_electrons_eV": 261.8, "VASP_eV": {"P and Tc at 400 eV": 100.7, "P and Tc_pv at 400 eV": 166.1, "P_h and Tc_sv_GW at 900 eV": 212.2}, "error_in_%": {"P and Tc at 400 eV": -61.5, "P and Tc_pv at 400 eV": -36.5, "P_h and Tc_sv_GW at 900 eV": -18.9}}, {"distance_Å": 0.9, "all_electrons_eV": 163.0, "VASP_eV": {"P and Tc at 400 eV": 68.65, "P and Tc_pv at 400 eV": 109.3, "P_h and Tc_sv_GW at 900 eV": 139.2}, "error_in_%": {"P and Tc at 400 eV": -57.9, "P and Tc_pv at 400 eV": -32.9, "P_h and Tc_sv_GW at 900 eV": -14.6}}, {"distance_Å": 1.0, "all_electrons_eV": 99.13, "VASP_eV": {"P and Tc at 400 eV": 46.86, "P and Tc_pv at 400 eV": 71.76, "P_h and Tc_sv_GW at 900 eV": 89.09}, "error_in_%": {"P and Tc at 400 eV": -52.7, "P and Tc_pv at 400 eV": -27.6, "P_h and Tc_sv_GW at 900 eV": -10.1}}, {"distance_Å": 1.1, "all_electrons_eV": 59.37, "VASP_eV": {"P and Tc at 400 eV": 31.94, "P and Tc_pv at 400 eV": 46.61, "P_h and Tc_sv_GW at 900 eV": 55.64}, "error_in_%": {"P and Tc at 400 eV": -46.2, "P and Tc_pv at 400 eV": -21.5, "P_h and Tc_sv_GW at 900 eV": -6.3}}, {"distance_Å": 1.2, "all_electrons_eV": 34.94, "VASP_eV": {"P and Tc at 400 eV": 21.56, "P and Tc_pv at 400 eV": 29.56, "P_h and Tc_sv_GW at 900 eV": 33.68}, "error_in_%": {"P and Tc at 400 eV": -38.3, "P and Tc_pv at 400 eV": -15.4, "P_h and Tc_sv_GW at 900 eV": -3.6}}, {"distance_Å": 1.3, "all_electrons_eV": 19.53, "VASP_eV": {"P and Tc at 400 eV": 13.86, "P and Tc_pv at 400 eV": 17.74, "P_h and Tc_sv_GW at 900 eV": 19.14}, "error_in_%": {"P and Tc at 400 eV": -29.0, "P and Tc_pv at 400 eV": -9.2, "P_h and Tc_sv_GW at 900 eV": -2.0}}, {"distance_Å": 1.4, "all_electrons_eV": 9.424, "VASP_eV": {"P and Tc at 400 eV": 7.526, "P and Tc_pv at 400 eV": 9.135, "P_h and Tc_sv_GW at 900 eV": 9.309}, "error_in_%": {"P and Tc at 400 eV": -20.1, "P and Tc_pv at 400 eV": -3.1, "P_h and Tc_sv_GW at 900 eV": -1.2}}, {"distance_Å": 1.5, "all_electrons_eV": 2.806, "VASP_eV": {"P and Tc at 400 eV": 2.318, "P and Tc_pv at 400 eV": 2.862, "P_h and Tc_sv_GW at 900 eV": 2.764}}, {"distance_Å": 1.6, "all_electrons_eV": -1.446, "VASP_eV": {"P and Tc at 400 eV": -1.535, "P and Tc_pv at 400 eV": -1.413, "P_h and Tc_sv_GW at 900 eV": -1.463}}, {"distance_Å": 1.8, "all_electrons_eV": -5.601, "VASP_eV": {"P and Tc at 400 eV": -5.597, "P and Tc_pv at 400 eV": -5.65, "P_h and Tc_sv_GW at 900 eV": -5.6}}, {"distance_Å": 2.0, "all_electrons_eV": -6.606, "VASP_eV": {"P and Tc at 400 eV": -6.605, "P and Tc_pv at 400 eV": -6.646, "P_h and Tc_sv_GW at 900 eV": -6.601}}, {"distance_Å": 2.2, "all_electrons_eV": -6.218, "VASP_eV": {"P and Tc at 400 eV": -6.21, "P and Tc_pv at 400 eV": -6.234, "P_h and Tc_sv_GW at 900 eV": -6.209}}]}, "notes_on_the_results": {"doubts": ["r²SCAN's lowest free Tc atom has a hybrid of s and dz², where Hartree–Fock's and CCSD(T)'s is d⁵s². So their curves end in unlike atoms, and r²SCAN's last few eV are less sure, as are the formulas' errors against them."]}, "run_times": ["a free atom's levels in PySCF, in r²SCAN and then Hartree–Fock, to choose its frozen core, 2 runs (1 atoms): 3 to 6 s each on 16 vCPUs (AMD EPYC).", "all-electron runs of a free atom in PySCF: a search of its configurations in r²SCAN, and then LDA, PBE0, ωB97M-V, Hartree–Fock, MP2 and CCSD(T), 2 runs (1 atoms): 6 to 128 s each on 16 vCPUs (AMD EPYC).", "all-electron runs of the pair at each distance in PySCF: a search of its configurations in r²SCAN, and then LDA, PBE0, ωB97M-V, Hartree–Fock, MP2 and CCSD(T) (2 atoms): 3,932 s on 32 vCPUs (Intel Xeon).", "a search of the pair's configurations, in all-electron Hartree–Fock in PySCF (2 atoms): 1,079 s on 16 vCPUs (Intel Xeon).", "all-electron runs of a free atom in PySCF, from each high-spin filling of its s and d orbitals: r²SCAN, LDA, PBE0, ωB97M-V, Hartree–Fock, MP2 and CCSD(T) (1 atoms): 650 s on 16 vCPUs (Intel Xeon).", "all-electron runs of the pair in PySCF, in each method, from its free atoms' Hartree–Fock orbitals (2 atoms): 487 s on 16 vCPUs (AMD EPYC).", "all-electron r²SCAN single points without spin in PySCF, of the pair and its atoms (2 atoms): 121 s on 16 vCPUs (AMD EPYC)."]}